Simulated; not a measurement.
{"formula": "ThGeO4", "space_group": "I4_1/amd", "property": "refractive index and optical absorption", "method": {"name": "r²SCAN by independent particles, moved to HSE06's gap, without excitons, local fields, phonons or spin–orbit coupling", "program": "dft", "known_error": "In our tests on 54 crystals with direct gaps over 1.2 eV, it missed the refractive index measured below the gap by 3% on average, while Abbe numbers were about a quarter too high, and absorption near the edge was often only half the measured."}, "notes": ["The remaining notes are on the crystal's structure and ground state.", "The gap in r²SCAN is typically 20 to 30% too narrow, by our tests."], "caution": "Some of these results are doubtful; see the notes after them.", "values": {"refractive_index_at_long_wavelengths": 1.86, "electronic_permittivity": 3.47, "refractive_index_at_589_nm": 1.89, "refractive_index_at_589_nm_by_polarisation": {"across c": 1.87, "along c": 1.93}, "birefringence_at_long_wavelengths": 0.059, "birefringence_at_589_nm": 0.061, "abbe_number": 50, "onset_of_direct_absorption_at_1_per_μm_eV": 6.1, "onset_above_band_gap_eV": 0.28, "onset_of_direct_absorption_at_10_per_μm_eV": 7.04, "direct_absorption_at_589_nm_per_μm": 0, "efficiency_of_an_ideal_solar_cell_0.5_μm_thick_by_direct_absorption_percent": 0.0}, "structure": {"origin_choice": 2, "cell": {"a": 7.258, "c": 6.556}, "sites": [["Th", "4a", 0, 0.75, 0.125], ["Ge", "4b", 0, 0.25, 0.375], ["O", "16h", 0, 0.0682, 0.1981]], "relaxed_in": "r²SCAN", "starting_structure": "a measured one from the Crystallography Open Database"}, "measured": ["The measured refractive index is 1.954, for visible light polarised along c, by polarising microscopy, on a single crystal (Harris and Finch, American Mineralogist, 1972).", "An index that is measured with visible or near-infrared light lies above its long-wavelength limit, and the more so the nearer the light is to the gap."], "ground_state": {"method": "r²SCAN", "program": "dft", "energy_above_hull_meV_per_atom": 0, "magnetic_order": "none"}, "notes_on_the_results": {"notes": ["Every transition is moved up by 1.13 eV, which makes the least direct gap 6.00 eV, as in HSE06. The band gap in HSE06 is 5.82 eV, and without phonons nothing is absorbed between the two.", "The transition across r²SCAN's least direct gap, at Γ, is allowed: its Kane energy 2|p|²/m is 1.52 eV, as a mean over polarisations (2.3 across c and 0.00 along c). That is summed over the 2 transitions within about 0.03 eV of the lowest.", "Some polarisation reaches 1 per μm at 6.04 eV, and at 6.23 eV all of them do, a spread of 0.19 eV. By axis, it is first reached at 6.04 eV across c and 6.23 eV along c.", "Up to 13 eV, the mean ε₂, smoothed, has 5 peaks, of which the lowest in energy and the most prominent are 4.5 at 8.2 eV, 4.5 at 8.8 eV, 4.8 at 10.8 eV and 4.0 at 12.6 eV.", "Spin–orbit coupling, which is left out, narrows the least direct gap by 0.23 eV, and may move the onsets by as much.", "The onsets share the error of HSE06's gap. In our tests on crystals other than halides to which it gave 4 to 6 eV, HSE06 missed 14 measured band gaps by 0.4 eV on average, nearly always too narrow, and 28 edges of absorption by as much, either way."]}, "run_times": {"this_property": ["HSE06 single point with band energies (12 atoms, 3×3×3 k-mesh, bands at 4 k-points): 10 s on 16 vCPUs (AMD EPYC).", "r²SCAN single point with independent-particle optics, 2 runs (12 atoms, 5×5×5 k-mesh): 10 s (1 k-point for the optics, 48 empty bands) and 78 s (62 empty bands) on 4 vCPUs (AMD EPYC).", "Together these used 8.5 vCPU-minutes."]}}